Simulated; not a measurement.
{"step": "HF* → F* + H*", "face": "Mo(321)", "about": "Part of a network of reactions for the thermal atomic layer deposition of Mo on itself. The slab was cut from the crystal at rev-vdW-DF2's lattice (a = 3.149 Å), and is 8.2 Å thick, with its lowest 45% of atoms held. It has narrow (110) terraces, between close-packed steps. In rev-vdW-DF2's tests of this slab with Cl, CO and an adatom, a finer k-mesh than the energies' moved an energy of adsorption by up to 0.02 eV (0.9%), a wider cell (where the site was the same) by 0.010 eV (0.5%), and more held layers by 0.007 eV (0.4%), where the percentages are of those energies' mean size.", "method": "Plane-wave PAW DFT in our DFT code. rev-vdW-DF2 made the structures and vibrations, from starts that learned potentials proposed, and r²SCAN+rVV10, optB88-vdW and RPBE are single points on those structures. optB88-vdW is close kin to rev-vdW-DF2, so their agreement shows little, and RPBE has no dispersion, so it binds large fragments too weakly. A star marks what is adsorbed. Each fragment is alone in its cell on a clean face, where a film that grows is crowded and rough. Energies are electronic, with no zero-point energy unless they say so. The slab is Mo66, with its lowest 30 atoms held, in a cell of 1.11 nm² by 25 Å, with a dipole correction. Its k-mesh is 2×2 shifted for structures and 3×3 for energies, which are extrapolated from a Gaussian smearing of 0.2 eV. Each energy had a search for lower electronic states. rev-vdW-DF2's also tested for a magnet, and the other methods have spin only where it found one. Wavenumbers are with the slab held still, so by the reduced mass the stretch of a bond to one of its atoms is too low, by up to about half where that atom is much the lighter. Reactants and products are each at their lowest found, and apart, from runs that aren't among those timed here. Free molecules and solids were relaxed in rev-vdW-DF2 too, in cells and meshes of their own, and each method has one cutoff for them and the slab. Atoms count as bonded within 1.22 times the sum of their covalent radii plus 0.1 Å, and hollows of different stacking aren't told apart.", "search": "The learned potential PET-MAD began 18 scans and 40 guesses with the bonds half made, and refined the lowest, which it also tried at 24 other places. Another learned potential climbed from 32 copies of the lowest tops. DFT tried 4 of the lowest paths, and a lower one may exist. Moves between sites and conformers are taken to be faster than the step. One calculator jumped between all these structures, which is the likely cause of any warning on its trajectory's energy.", "known_errors": ["Against 15 barriers of small molecules on Ru, Rh, Ir and NiAl, derived from measurements (three are those of functionals that match molecular beams, one of them RPBE), the mean absolute error was 0.41 eV (46% of the mean size) in rev-vdW-DF2, 0.50 (55%) in r²SCAN+rVV10, 0.35 (39%) in optB88-vdW and 0.16 (18%) in RPBE. On average rev-vdW-DF2 put the 7 from the gas 0.56 eV (77%) too low, the 5 splittings on the surface 0.29 eV (31%) too low and the 3 recombinations 0.28 eV (22%) too high. In rev-vdW-DF2, 29 differences between them of over 0.2 eV (0.87 on average) were 58% off, and 86% had the right sign. So rev-vdW-DF2 missed our pass mark (0.2 eV and 25%, with differences under 50% off and 85% right in sign). RPBE met it. Trends between faces are barely tested. No measured case had a halogen, a precursor or a large ligand, or was on Mo or a silicide.", "A random 162 steps were searched again on PET-MAD alone, about three times as hard and from another seed. In rev-vdW-DF2 its top was over 0.1 eV lower (about 14% of a typical barrier) in 24, and that much higher in 11. Only 10 of the lower ones were converged saddles that lead to the products, and those were at most 0.5 eV lower.", "As a test of the program alone, VASP made r²SCAN+rVV10 single points on the same structures for 1099 steps of smaller fragments without spin. Its barriers differed from our DFT code's by a mean 0.004 eV (0.6% of their mean size), and by at most 0.03."], "outcome": "The top is a saddle that was converged on DFT's forces, with a negative curvature along its mode. DFT relaxations from its two sides gave the structures before and after it. Those could stop at 0.05 eV/Å, so either may be a shelf and no true minimum.", "top_above_the_reactants_eV": {"rev-vdW-DF2": 0.11, "r²SCAN+rVV10": 0.13, "optB88-vdW": 0.12, "RPBE": 0.18, "range": "0.07 eV, 52% of their mean size (0.02 eV without RPBE)"}, "top_above_the_free_molecule_eV": {"rev-vdW-DF2": -0.45, "r²SCAN+rVV10": -0.54, "optB88-vdW": -0.44, "RPBE": -0.1, "range": "0.44 eV, 115% of their mean size (0.10 eV without RPBE)", "signs": "agree"}, "reaction_energy_eV": {"rev-vdW-DF2": -2.13, "r²SCAN+rVV10": -2.36, "optB88-vdW": -2.2, "RPBE": -2.09, "range": "0.27 eV, 12% of their mean size (0.23 eV without RPBE)", "signs": "agree"}, "rates": {"about": "By transition-state theory, at kT/h over the highest in free energy of the top and the two sides, with no tunnelling, diffusion or count of equivalent paths. Where two fragments meet, a constant is per site, and is to be multiplied by both coverages. The adsorbate's atoms vibrate harmonically on a rigid slab, with imaginary modes and those under 50 cm⁻¹ raised to that, which understates the entropy of what is loosely bound.", "°C": [200, 300, 400], "forward": {"rev-vdW-DF2_zero_point_change_to_the_top_eV": -0.14, "rev-vdW-DF2_prefactor_over_the_top_at_300_°C_per_s": "4.0e+12", "log10_rate_constant_per_s": {"rev-vdW-DF2": [12.9, 12.9, 12.9], "r²SCAN+rVV10": [12.7, 12.7, 12.7], "optB88-vdW": [12.8, 12.8, 12.8], "RPBE": [12.2, 12.3, 12.4], "range": [0.7, 0.6, 0.5], "range_without_RPBE": [0.2, 0.2, 0.2]}}, "backward": {"rev-vdW-DF2_zero_point_change_to_the_top_eV": -0.1, "rev-vdW-DF2_prefactor_over_the_top_at_300_°C_per_s": "2.5e+13", "log10_rate_constant_per_s": {"rev-vdW-DF2": [-9.4, -5.3, -2.5], "r²SCAN+rVV10": [-12.2, -7.6, -4.4], "optB88-vdW": [-10.3, -6.1, -3.1], "RPBE": [-9.7, -5.6, -2.7], "range": [2.8, 2.3, 1.9], "range_without_RPBE": [2.8, 2.3, 1.9]}}, "from_the_gas": {"about": "Of an ideal gas that is trapped at every collision, and then either leaves or takes this step, on 15 sites a nm².", "collisions_per_site_and_s_at_10_Pa": [18000.0, 16000.0, 15000.0], "log10_chance_per_collision": {"rev-vdW-DF2": [0.0, 0.0, 0.0], "r²SCAN+rVV10": [0.0, 0.0, 0.0], "optB88-vdW": [0.0, 0.0, 0.0], "RPBE": [-0.2, -0.3, -0.4], "range": [0.2, 0.3, 0.4], "range_without_RPBE": [0.0, 0.0, 0.0]}}}, "in_rev-vdW-DF2": {"apart": {"HF*": "F to 1 Mo", "F*": "F to 2 Mo", "H*": "H to 2 Mo"}, "along_the_path": {"before": {"eV_against_the_top_on_the_structures_mesh": -0.11, "parting_F1–H2_Å": 0.99, "bonded": "F to 1 Mo"}, "top": {"eV_against_the_top_on_the_structures_mesh": 0.0, "parting_F1–H2_Å": 1.19, "bonded": "F to 1 Mo"}, "after": {"eV_against_the_top_on_the_structures_mesh": -2.05, "parting_F1–H2_Å": 3.08, "bonded": "F to 2 Mo; H to 3 Mo"}}, "at_the_top": {"bonds_to_the_slab_Å": {"F1–Mo(s)": [2.19]}, "own_bonds_Å": {"F1–H2": 1.19}, "bader_charge_e": -0.45, "bader_charges_e": {"F1": -0.71, "H2": 0.25}, "work_function_eV": {"clean": 4.45, "with_it": 4.61}, "d_band_centre_of_the_bonded_atoms_when_clean_eV": -0.15, "largest_move_of_a_slab_atom_Å": 0.08, "wavenumbers_cm-1": "1011i 70 153 368 482 808", "structure_Å": "F1 0.00 0.00 1.56; H2 0.49 0.46 0.58; Mo(s) -0.77 -1.39 0.05"}}, "notes": ["No barrier was sought between the gas and its adsorbed state."], "run_times": ["a search for a fragment's poses with the learned potential PET-MAD (68 atoms): 65 s on 16 vCPUs (AMD EPYC).", "a search for a step's saddles with the learned potential PET-MAD (68 atoms): 741 s on 16 vCPUs (Intel Xeon).", "rev-vdW-DF2 search for a saddle and its ends in our DFT code, with the learned potential PET-MAD choosing the steps, 2 runs (68 atoms): 427 to 697 s each on 16 vCPUs (AMD EPYC).", "rev-vdW-DF2 relaxation of a slab in our DFT code (66 atoms): 29 s on 16 vCPUs (AMD EPYC).", "rev-vdW-DF2 single point on a slab in our DFT code, with a search for lower electronic states, 3 runs (66 to 68 atoms): 16 to 342 s each on 16 vCPUs (AMD EPYC).", "r²SCAN+rVV10 single point on a slab in our DFT code, with a search for lower electronic states, 2 runs (66 to 68 atoms): 117 to 362 s each on 16 vCPUs (AMD EPYC, Intel Xeon).", "optB88-vdW single point on a slab in our DFT code, with a search for lower electronic states, 2 runs (66 to 68 atoms): 36 to 166 s each on 16 vCPUs (AMD EPYC, Intel Xeon).", "RPBE single point on a slab in our DFT code, with a search for lower electronic states, 2 runs (66 to 68 atoms): 34 to 179 s each on 16 vCPUs (AMD EPYC, Intel Xeon).", "searches for saddles and their ends with a learned potential, and not DFT (68 atoms): 7 s on one shared H100.", "rev-vdW-DF2 force constants of an adsorbate by finite differences in our DFT code (68 atoms): 232 s on 16 vCPUs (Intel Xeon)."]}